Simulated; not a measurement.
{"formula": "IrTe5", "space_group": "C2/m", "property": "relaxed structure and formation energy", "method": {"name": "r²SCAN+rVV10", "program": "dft", "known_error": "On compounds with a large volume per atom in our tests, it missed measured formation enthalpies by 0.06 eV per atom and volumes by 1.7% on average. Its competing phases and elements may have used one too. Put on one zero, their energies agreed within 0.13 meV per atom in nine of ten, but about one magnetic run in fifty ended in another state."}, "notes": ["A learned potential took the relaxation's first steps, and DFT finished it. No distortion of lower symmetry was looked for, except any that an order of spins or orbitals brings, so the crystal may be unstable against one.", "The values with spin–orbit coupling rest on a further run, with no atom moved. All the others leave it out.", "The hull is built from a list of measured and predicted phases of these elements, in the same method. Most of those were relaxed by a learned potential and then loosely by DFT, which in a few left the potential's cell as it was.", "In our tests the cohesive energies of 22 transition metals missed by 0.4 eV per atom on average, and a compound carries its elements' errors in proportion.", "The states at the Fermi level are averaged over about 0.1 eV.", "A label such as Te1 counts that element's sites, in the structure's order.", "The formation energy is relative to fcc Ir and trigonal Te.", "Our list of phases has no other structure of this formula, so none was compared."], "structure": {"cell": {"a": 12.631, "b": 4.062, "c": 7.696, "beta": 121.03}, "sites": [["Ir", "2a", 0, 0, 0], ["Te", "2d", 0, 0.5, 0.5], ["Te", "4i", 0.1546, 0, 0.8617], ["Te", "4i", 0.3758, 0, 0.7474]], "relaxed_in": "r²SCAN+rVV10", "before_relaxation": {"source": "a calculated one from the Alexandria database", "space_group": "C2/m", "cell": {"a": 12.756, "b": 4.109, "c": 7.771, "beta": 120.27}, "sites": [["Ir", "2a", 0, 0, 0], ["Te", "2d", 0, 0.5, 0.5], ["Te", "4i", 0.1555, 0, 0.8616], ["Te", "4i", 0.3797, 0, 0.7533]]}}, "values": {"formation_energy_eV_per_atom": -0.125, "energy_above_hull_meV_per_atom": 65, "cohesive_energy_eV_per_atom": 3.48, "band_gap_eV": 0.0, "states_at_fermi_level_per_eV_per_atom": 0.49, "unenhanced_sommerfeld_coefficient_mJ_per_K2_per_mol_of_atoms": 1.15, "density_g_per_cm3": 8.15, "volume_Å3_per_atom": 28.2, "magnetic_order": "none", "formation_energy_with_spin_orbit_eV_per_atom": -0.117, "band_gap_with_spin_orbit_eV": 0.0, "states_at_fermi_level_with_spin_orbit_per_eV_per_atom": 0.48, "dimensions_of_bonding": 3, "is_polar": false, "nearest_neighbours_Å": {"Ir–Te": 2.66, "Te–Te": 3.03}, "neighbours": {"Ir": "6 Te (2 at 2.66 and 4 at 2.69 Å) [IrTe₆ octahedron, angles 82 to 98°]", "Te1": "6 Te (2 at 3.03 and 4 at 3.18 Å)", "Te2": "1 Ir at 2.66 Å and 4 Te (2 at 3.03 and 2 at 3.18 Å)", "Te3": "2 Ir at 2.69 Å (98° apart) and 1 Te at 3.03 Å"}, "lowest_mixture_of_other_formulas": [{"formula": "IrTe3", "space_group": "P2_1/c", "share_of_atoms": 0.667, "formation_energy_eV_per_atom": -0.284, "structure_is_by_analogy": true}, {"formula": "Te", "share_of_atoms": 0.333}], "energy_above_that_mixture_meV_per_atom": 65}, "notes_on_the_results": {"notes": ["Through its 6 Te, Ir shares edges with 2 Ir.", "The relaxed crystal is itself among the listed phases, one from Alexandria.", "No lower state came from starting with parallel spins."]}, "run_times": {"relaxation_and_ground_state": ["The learned potential PET-MAD, first guess at the structure, which DFT may not use (6 atoms): 21 s on 4 vCPUs (AMD EPYC).", "r²SCAN+rVV10 single point, 2 runs (6 atoms): 10 s (200 k-points, light settings) and 12 s (60 k-points, spin-polarised) on 4 vCPUs (AMD EPYC).", "r²SCAN+rVV10 single point, 3 runs (6 atoms): from 6 s to 8 s (both of those: 200 k-points, spin-polarised, light settings) on 16 vCPUs (AMD EPYC), summing to 22 s.", "r²SCAN+rVV10 relaxation (6 atoms, 225 k-points, 7 steps): 15 s on 16 vCPUs (AMD EPYC).", "r²SCAN+rVV10 single point with band energies (6 atoms, 288 k-points, bands at 386 k-points): 13 s on 16 vCPUs (AMD EPYC).", "r²SCAN+rVV10 single point with density of states (6 atoms, 120 k-points, 960-point k-mesh for the density of states): 11 s on 16 vCPUs (AMD EPYC).", "r²SCAN+rVV10+SOC single point with density of states (6 atoms, 120 k-points, 960-point k-mesh for the density of states): 29 s on 16 vCPUs (AMD EPYC).", "Together these used 27 vCPU-minutes."]}}